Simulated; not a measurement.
{"formula": "Y6AgAl", "space_group": "I4/mmm", "property": "plasma frequency and Fermi velocity", "method": {"name": "r²SCAN", "program": "The DFT code and BoltzTraP2 26.3.1", "known_error": "In our tests on 28 metals, its plasma frequencies missed the measured ones by 13% in the median and were mostly too high, most of all in the magnets Fe and FeSn, at 1.7 and 2.6 times the measured."}, "notes": ["BoltzTraP2 interpolated the bands from 5967 irreducible k-points. The sums over the Fermi surface are at 300 K, without spin–orbit coupling. The plasma frequency is Drude's, unscreened. All electrons are taken to have one mean free path λ, which isn't calculated. Correlations that make electrons heavier are left out.", "These are the figures of the magnetic order that is given, and can change much with that order."], "caution": "The crystal's structure or ground state is in some doubt; see the notes after the results.", "values": {"plasma_frequency_eV": 1.94, "rms_fermi_velocity_1e5_m_per_s": 2.64, "resistivity_times_mean_free_path_1e-16_ohm_m2": 38.7, "lowest_plasma_frequency_eV": 0.55, "highest_plasma_frequency_eV": 2.34, "resistivity_times_mean_free_path_along_best_axis_1e-16_ohm_m2": 26.8, "resistivity_times_mean_free_path_along_worst_axis_1e-16_ohm_m2": 364}, "structure": {"cell": {"a": 5.261, "c": 16.569}, "sites": [["Y", "4e", 0, 0, 0.2524], ["Y", "8g", 0, 0.5, 0.1069], ["Ag", "2a", 0, 0, 0], ["Al", "2b", 0, 0, 0.5]], "relaxed_in": "r²SCAN", "starting_structure": "a calculated one from the Alexandria database"}, "ground_state": {"method": "r²SCAN", "program": "dft", "energy_above_hull_meV_per_atom": 44, "magnetic_order": "antiferromagnetic"}, "notes_on_the_results": {"notes": ["The plasma frequency is 2.34 eV in the ab plane and 0.55 along c, with a root mean square of 1.94. On their own k-mesh, these sums have 0.59 states per eV and atom at the Fermi level.", "The resistivity times λ is 26.8 × 10⁻¹⁶ Ω m² in the ab plane and 364 along c, with a harmonic mean of 38.7.", "The remaining notes are on the crystal's structure and ground state.", "DFT often gives a metal weak moments that the real one lacks, so this one's may not be real."]}, "run_times": {"this_property": ["r²SCAN single point with band energies, 28 runs (16 atoms, 200 k-points, spin-polarised): from 25 s (bands at 30 k-points) to 2.5 min (bands at 320 k-points) on 16 vCPUs (AMD EPYC), summing to 40 min.", "BoltzTraP2, band interpolation and Boltzmann transport, 6 runs (16 atoms): from 3 s (24 bands, 30 irreducible k-points) to 48 s (28 bands, 2,268 irreducible k-points) on 4 vCPUs (Intel Xeon), summing to 74 s.", "BoltzTraP2, band interpolation and Boltzmann transport (16 atoms, 28 bands, 5,967 irreducible k-points): 4.4 min on 32 vCPUs (AMD EPYC).", "Together these used 13 vCPU-hours."]}}